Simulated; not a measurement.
{"formula": "Na2Cd3Cl8", "space_group": "C2/m", "property": "effective masses", "method": {"name": "r²SCAN+rVV10 without spin–orbit coupling or phonons, as the bare bands' conductivity masses, averaged over each edge's carriers at 300 K", "program": "The DFT code and BoltzTraP2 26.3.1", "known_error": "We have no test on bands as narrow as its holes', whose masses depend strongly on the functional, and whose real carriers often hop as small polarons, while in our tests the electrons' masses of 12 semiconductors were 8% off HSE06's."}, "notes": ["A carrier's mass is the harmonic mean over directions.", "The distance to the next band is the least at one k-point, among the states within 0.1 eV of the edge.", "Coordinates of k are in the reciprocal axes of the conventional cell.", "The remaining notes are on the crystal's structure and ground state.", "The gap of a halide in r²SCAN+rVV10 is typically 25 to 35% too narrow, by our tests."], "caution": "Some of these results are doubtful; see the notes after them.", "structure": {"cell": {"a": 13.841, "b": 7.641, "c": 6.558, "beta": 108.04}, "sites": [["Na", "4i", 0.2657, 0, 0.8472], ["Cd", "2a", 0, 0, 0], ["Cd", "4h", 0, 0.2612, 0.5], ["Cl", "4i", 0.1111, 0, 0.4117], ["Cl", "4i", 0.384, 0, 0.5758], ["Cl", "8j", 0.1149, 0.2352, 0.902]], "relaxed_in": "r²SCAN+rVV10", "starting_structure": "a calculated one from the Alexandria database"}, "values": {"electron_mass_mₑ": 0.43, "electron_masses_by_direction_mₑ": {"along b": 0.41, "across that direction": 0.44}, "electron_density_of_states_mass_mₑ": 0.42, "effective_density_of_conduction_states_at_300_K_per_cm3": 6.9e+18, "conduction_bottom_at": "Γ", "distance_to_the_next_conduction_band_eV": 1.22, "hole_mass_mₑ": 3.5, "hole_masses_by_direction_mₑ": {"at 2° from a": 2.0, "along b": 3.5, "at 2° from the normal to the ab plane": 11}, "hole_density_of_states_mass_mₑ": 7.1, "effective_density_of_valence_states_at_300_K_per_cm3": 4.7e+20, "valence_top_at": "zone-boundary point k = (1, 0, 0)", "distance_to_the_next_valence_band_eV": 0.0}, "ground_state": {"method": "r²SCAN+rVV10", "program": "dft", "energy_above_hull_meV_per_atom": 16, "magnetic_order": "none"}, "notes_on_the_results": {"notes": ["HSE06 puts the valence top at Γ, so the holes' masses may differ from these.", "The interpolation failed our checks on a uniform k-mesh of 189 points, so these masses are from one of 512, with any finer points near the band edges."]}, "run_times": {"this_property": ["r²SCAN+rVV10 single point with band energies, 11 runs (13 atoms, 32 k-points): from 8 s (bands at 55 k-points) to 27 s (bands at 760 k-points) on 16 vCPUs, summing to 3.2 min.", "r²SCAN+rVV10 single point with band energies (13 atoms, 32 k-points, bands at 1 k-point): 6 s on 4 vCPUs (AMD EPYC).", "BoltzTraP2, band interpolation and Boltzmann transport (13 atoms, 9 bands, 567 irreducible k-points): 9 s on 4 vCPUs (Intel Xeon).", "BoltzTraP2, band interpolation and Boltzmann transport (13 atoms, 9 bands, 2,103 irreducible k-points): 2.3 min on 32 vCPUs (AMD EPYC).", "Together these used 2.1 vCPU-hours."]}}